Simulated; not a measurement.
{"property": "hyperfine couplings of a paramagnetic defect, as ESR and ENDOR would see them", "host": "crystalline InGaZnO₄, with Ga and Zn ordered in rows", "formula": "InGaZnO4", "defect": "N on a site of O", "symbol": "N_O", "charge": 1, "spin_S": "1", "lies_on": "site 1 of O's 4 kinds (2 Ga and 2 Zn at a mean 1.99 Å in the crystal)", "method": "Every coupling is calculated by DFT, and not measured, in the plane-wave PAW program VASP 6.6.1 (a patched build), with the tensors as in Szász, Hornos, Marsman and Gali (Phys. Rev. B 88, 075202). Each is under its method's name: the screened hybrid HSE06; DD-PBE0, an unscreened hybrid with a share of 1/ε∞ = 0.247 of exact exchange (with ε∞ from r²SCAN in our DFT code); the meta-GGA r²SCAN; or the GGA PBEsol. With less exact exchange a trapped carrier tends to spread further. The cell has 168 sites, on r²SCAN's lattice from our DFT code, with the Γ point alone, a cutoff of 405 eV and the PAW files Ga_d_GW, In_d, N, O and Zn_GW. The starting structure and the spin came from an earlier search over sites, shapes and spins, in r²SCAN and HSE06 in our DFT code. HSE06 relaxed it at that spin, aiming at forces under 0.05 eV/Å. Each method was then made self-consistent at that one structure and spin, from HSE06's orbitals. The contact term includes VASP's perturbative term for the core's polarisation at N and O, which VASP finds with a GGA's potential in every method. It leaves out the frozen core's polarisation at Ga, In and Zn. The calculation is scalar-relativistic, with no spin–orbit coupling, and so has no g shift and no orbital term. It has no vibrations either. Nuclear spins, moments and abundances are from EasySpin's table, after Stone (IAEA INDC(NDS)-0658 and 0650). For Zn the quadrupole moment is from Stone's later table (INDC(NDS)-0833).", "lab_check": "For nuclei other than transition-metal guests' own, the method passed its check against 73 measured couplings of 45 centres: HSE06's median error in a coupling's size was 7%, with 65 within 30%. DD-PBE0's was 7%, r²SCAN's 10% and PBEsol's 19%. HSE06's median error in 16 measured quadrupole couplings' sizes was 8%, and 58 of 71 centres had the point group of their source's model. Signs weren't checked, and many of the measured values were read from abstracts or from others' tables. Another 8 measured centres have no finished calculation.", "known_error": "In tests in HSE06 on a few centres, the largest coupling of the atom with the most spin changed by up to 7% in a cell twice as large (5 centres, in SiC, AlN, Si₃N₄ and HfO₂), by up to 3% with a higher cutoff and finer grids (9 centres), and by under 1% when relaxed further (10). In the first two of those tests, weaker couplings changed by up to 11% and 6%. All of those were at the Γ point. For five more centres in smaller cells of InGaZnO₄, In₂O₃ and ZnO, three of them at a mean-value point, the higher cutoff and finer grids changed none by over 4%. In narrower gaps the spin reaches further, and the errors are larger: for Se⁺ in Si, in PBEsol, 512 sites on a mesh changed the nearest Si's coupling by about 20%, and a weaker one by over a factor of two. Each PAW file was tested on a few small radicals or free ions, against all-electron X2C in PySCF in the same functional, with the coupling's operator by our own code. Each isotope below has VASP's error in a for the worst test with s-like spin, and for the worst with pure p or d spin, whose a comes from polarisation alone, where there was such a test. Those errors are percentages of the all-electron HSE06 value, and a positive one lies on the side away from zero. With p or d spin, much of r²SCAN's and PBEsol's difference from HSE06 in a is this error in the core's treatment, so b and the atoms' spins compare the functionals more fairly. The field gradients weren't tested in that way. Quadrupole couplings of B, Zn, Ga, Ge and In may be somewhat off. Searching 61 defects again, with three times the random moves, found a lower state at 7 of their 183 stable charges (4%).", "definitions": "Couplings are for H = S·A·I, with the state's whole spin S, and include the sign of the isotope's magnetic moment. The isotropic part a is the contact term. The axial part b is half of the dipolar principal value of largest size, so an axial tensor has a + 2b along its axis and a − b across it. At g = 2, 28.0 MHz splits a line by 1 mT. Vzz is the electric field gradient's principal value of largest size, and η is |Vxx − Vyy|/|Vzz|. In the methods other than HSE06, b and Vzz are from the principal values whose axes lie nearest to HSE06's. An atom's spin is the net spin, in electrons, of all the space that is nearer to it than to any other atom, so a vacancy's is shared among its neighbours. The parts by angular momentum are those within its PAW sphere, which misses much of a diffuse orbital and can take in some of a neighbour's. Places are in Å from the defect's middle. They and the axes are in the Cartesian frame of the primitive cell below. A small v is a vacancy.", "notes": ["In the search this charge was never the lowest, at any Fermi level in the gap, so it would be seen only out of equilibrium, as after light or irradiation."], "structure_in_HSE06": {"in_words": "One N lies on a 4-fold site of O, with 1 Ga at 1.95 Å and 2 Zn at 2.04 to 2.05 Å.", "atoms_as_element_x_y_z_spin": ["N 0.00 0.00 0.00 1.50", "Ga -1.68 -0.97 0.08 -0.01", "Zn 1.82 -0.92 0.11 0.05", "Zn 0.11 2.04 0.10 0.05", "Ga 0.03 0.02 -2.67 0.00", "O -1.50 -0.86 -2.10 0.04", "O -1.64 -0.95 2.00 0.02", "O -0.01 1.82 -2.16 0.06", "O 1.58 -0.91 -2.16 0.06", "O 0.09 1.94 2.07 0.08", "O 1.73 -0.90 2.07 0.08"]}, "spin_on_all_atoms_by_element": {"HSE06": {"Ga": -0.01, "In": 0.0, "N": 1.5, "O": 0.41, "Zn": 0.1}, "DD-PBE0": {"Ga": -0.01, "In": 0.0, "N": 1.5, "O": 0.41, "Zn": 0.11}, "r²SCAN": {"Ga": -0.01, "In": 0.0, "N": 1.38, "O": 0.51, "Zn": 0.13}, "PBEsol": {"Ga": 0.0, "In": 0.0, "N": 1.25, "O": 0.6, "Zn": 0.15}}, "isotopes": {"¹⁴N": {"I": "1", "γ/2π_MHz/T": 3.078, "Q_barn": 0.02044, "natural_abundance_percent": 99.632, "tests_on_radicals": {"with s-like spin": {"all_electron_a_in_HSE06_MHz": 127, "VASP's_error_percent": {"HSE06": 2, "r²SCAN": 13, "PBEsol": 5}}, "with pure p spin": {"all_electron_a_in_HSE06_MHz": 26.2, "VASP's_error_percent": {"HSE06": 6, "r²SCAN": 67, "PBEsol": 22}}, "VASP's_error_in_b_in_HSE06_percent": 3}}, "⁶⁹Ga": {"I": "3/2", "γ/2π_MHz/T": 10.248, "Q_barn": 0.171, "natural_abundance_percent": 60.108, "tests_on_radicals": {"with s-like spin": {"all_electron_a_in_HSE06_MHz": 1783, "VASP's_error_percent": {"HSE06": -1, "r²SCAN": -3, "PBEsol": 0}}, "with pure p spin": {"all_electron_a_in_HSE06_MHz": -310, "VASP's_error_percent": {"HSE06": 22, "r²SCAN": 31, "PBEsol": 5}}, "VASP's_error_in_b_in_HSE06_percent": -2}}, "¹¹⁵In": {"I": "9/2", "γ/2π_MHz/T": 9.386, "Q_barn": 0.77, "natural_abundance_percent": 95.71, "tests_on_radicals": {"with s-like spin": {"all_electron_a_in_HSE06_MHz": 3007, "VASP's_error_percent": {"HSE06": -3, "r²SCAN": 0, "PBEsol": 1}}, "with pure p spin": {"all_electron_a_in_HSE06_MHz": -489, "VASP's_error_percent": {"HSE06": -3, "r²SCAN": 2, "PBEsol": -2}}, "VASP's_error_in_b_in_HSE06_percent": 0}}, "⁶⁷Zn": {"I": "5/2", "γ/2π_MHz/T": 2.669, "Q_barn": 0.122, "natural_abundance_percent": 4.1, "tests_on_radicals": {"with s-like spin": {"all_electron_a_in_HSE06_MHz": 577, "VASP's_error_percent": {"HSE06": -2, "r²SCAN": -1, "PBEsol": 0}}, "VASP's_error_in_b_in_HSE06_percent": 3}}, "¹⁷O": {"I": "5/2", "γ/2π_MHz/T": -5.774, "Q_barn": -0.0256, "natural_abundance_percent": 0.038, "tests_on_radicals": {"with s-like spin": {"all_electron_a_in_HSE06_MHz": -275, "VASP's_error_percent": {"HSE06": 3, "r²SCAN": 15, "PBEsol": 6}}, "with pure p spin": {"all_electron_a_in_HSE06_MHz": -58.8, "VASP's_error_percent": {"HSE06": 5, "r²SCAN": 69, "PBEsol": 19}}, "VASP's_error_in_b_in_HSE06_percent": 2}}}, "about_the_shells": "No symmetry was imposed on the runs. The approximate point group has those of the crystal's operations that keep the nearby atoms within 0.07 Å (0.2 Å in a flexible network, if its bonds match), and the main spins and their couplings within 15%, in HSE06 or on a mesh if one was run. Spins and tensors are averaged over it, since the supercell and its k-point often have less symmetry than the defect. Where they split like nuclei by more than that, the group found is too low. A shell is the nuclei of one element that lie about as far from the defect's middle and whose principal values match within about 5% of the largest, by symmetry or by chance. Its values are their mean, and its place, neighbours and axis are those of one of them. Only the defect's own atoms, those with the most spin and the most strongly coupled are given, and none that lies nearly as close to the defect's image in the next cell. The values are for one frozen structure, whose spin can be gathered on fewer atoms than ESR finds. A real centre that hops or tunnels between like distortions shows their average, and one on another of the host's sites may differ.", "approximate_point_group": "Cs", "shells": [{"nucleus": "¹⁴N", "count": 1, "role": "the defect's own and the one with the most spin in HSE06", "place_Å": "0.00 0.00 0.00", "neighbours": "1 Ga at 1.95 Å and 2 Zn at 2.04 to 2.05 Å", "spin_on_each_atom": {"HSE06": 1.502, "DD-PBE0": 1.504, "r²SCAN": 1.378, "PBEsol": 1.248}, "spin_in_its_sphere_in_HSE06": {"s": 0.033, "p": 1.011}, "isotropic_a_MHz": {"HSE06": 17.7, "DD-PBE0": 17.4, "r²SCAN": 40.4, "PBEsol": 15.7}, "core's_part_of_a_in_HSE06_MHz": -37.7, "axial_b_MHz": {"HSE06": -18.5, "DD-PBE0": -18.6, "r²SCAN": -16.9, "PBEsol": -14.9}, "principal_values_in_HSE06_MHz": [43.4, 29.2, -19.3], "axis_of_b_in_HSE06": "0.87 0.50 -0.04", "quadrupole_coupling_eQVzz/h_MHz": {"HSE06": -5.1, "DD-PBE0": -5.12, "r²SCAN": -4.32, "PBEsol": -3.72}, "η_in_HSE06": 0.05}, {"nucleus": "⁶⁹Ga", "count": 1, "place_Å": "-1.68 -0.97 0.08", "from_the_nearest_atom_with_the_most_spin_Å": 1.95, "neighbours": "4 O at 1.87 to 2.19 Å and 1 N at 1.95 Å", "spin_on_each_atom": {"HSE06": -0.007, "DD-PBE0": -0.007, "r²SCAN": -0.01, "PBEsol": -0.005}, "spin_in_its_sphere_in_HSE06": {"s": -0.01, "p": -0.016, "d": 0.008}, "isotropic_a_MHz": {"HSE06": -85.4, "DD-PBE0": -84.7, "r²SCAN": -92.8, "PBEsol": -81.8}, "axial_b_MHz": {"HSE06": 1.11, "DD-PBE0": 1.11, "r²SCAN": 1.26, "PBEsol": 0.81}, "principal_values_in_HSE06_MHz": [-87.5, -85.5, -83.1], "quadrupole_coupling_eQVzz/h_MHz": {"HSE06": 12.0, "DD-PBE0": 12.0, "r²SCAN": 12.4, "PBEsol": 11.8}, "η_in_HSE06": 0.66}, {"nucleus": "⁶⁹Ga", "count": 1, "place_Å": "0.03 0.02 -2.67", "from_the_nearest_atom_with_the_most_spin_Å": 2.67, "neighbours": "4 O at 1.84 to 1.88 Å", "spin_on_each_atom": {"HSE06": -0.001, "DD-PBE0": -0.001, "r²SCAN": -0.002, "PBEsol": 0.002}, "spin_in_its_sphere_in_HSE06": {"s": -0.003, "p": -0.005, "d": 0.002}, "isotropic_a_MHz": {"HSE06": -29.0, "DD-PBE0": -28.8, "r²SCAN": -32.5, "PBEsol": -25.5}, "axial_b_MHz": {"HSE06": 0.63, "DD-PBE0": 0.63, "r²SCAN": 0.61, "PBEsol": 0.79}, "principal_values_in_HSE06_MHz": [-29.7, -29.6, -27.8], "axis_of_b_in_HSE06": "0.11 0.06 0.99", "quadrupole_coupling_eQVzz/h_MHz": {"HSE06": -8.16, "DD-PBE0": -8.17, "r²SCAN": -8.1, "PBEsol": -8.25}, "η_in_HSE06": 0.54}, {"nucleus": "¹¹⁵In", "count": 1, "place_Å": "0.05 0.03 3.12", "from_the_nearest_atom_with_the_most_spin_Å": 3.12, "neighbours": "6 O at 2.15 to 2.25 Å", "spin_on_each_atom": {"HSE06": -0.003, "DD-PBE0": -0.003, "r²SCAN": -0.003, "PBEsol": -0.002}, "spin_in_its_sphere_in_HSE06": {"s": -0.002, "p": -0.003}, "isotropic_a_MHz": {"HSE06": -23.5, "DD-PBE0": -23.0, "r²SCAN": -25.9, "PBEsol": -23.5}, "axial_b_MHz": {"HSE06": -0.16, "DD-PBE0": -0.16, "r²SCAN": -0.18, "PBEsol": -0.05}, "principal_values_in_HSE06_MHz": [-23.8, -23.4, -23.2], "axis_of_b_in_HSE06": "-0.10 -0.06 0.99", "quadrupole_coupling_eQVzz/h_MHz": {"HSE06": 194, "DD-PBE0": 194, "r²SCAN": 185, "PBEsol": 188}, "η_in_HSE06": 0.47}, {"nucleus": "⁶⁷Zn", "count": 2, "place_Å": "1.82 -0.92 0.11", "from_the_nearest_atom_with_the_most_spin_Å": 2.04, "neighbours": "3 O at 1.95 to 1.97 Å and 1 N at 2.04 Å", "spin_on_each_atom": {"HSE06": 0.05, "DD-PBE0": 0.05, "r²SCAN": 0.059, "PBEsol": 0.065}, "spin_in_its_sphere_in_HSE06": {"s": -0.008, "p": 0.009, "d": 0.049}, "isotropic_a_MHz": {"HSE06": -17.6, "DD-PBE0": -17.5, "r²SCAN": -20.0, "PBEsol": -13.2}, "axial_b_MHz": {"HSE06": 4.0, "DD-PBE0": 4.02, "r²SCAN": 3.95, "PBEsol": 3.71}, "principal_values_in_HSE06_MHz": [-23.8, -19.5, -9.61], "axis_of_b_in_HSE06": "0.94 -0.32 0.14", "quadrupole_coupling_eQVzz/h_MHz": {"HSE06": 18.2, "DD-PBE0": 18.3, "r²SCAN": 16.2, "PBEsol": 14.2}, "η_in_HSE06": 0.5}, {"nucleus": "¹⁷O", "count": 2, "place_Å": "1.73 -0.90 2.07", "from_the_nearest_atom_with_the_most_spin_Å": 2.84, "neighbours": "1 Zn at 1.97 Å and 3 In at 2.17 to 2.18 Å", "spin_on_each_atom": {"HSE06": 0.077, "DD-PBE0": 0.076, "r²SCAN": 0.089, "PBEsol": 0.097}, "spin_in_its_sphere_in_HSE06": {"s": 0.003, "p": 0.07}, "isotropic_a_MHz": {"HSE06": -9.38, "DD-PBE0": -9.31, "r²SCAN": -11.3, "PBEsol": -7.51}, "core's_part_of_a_in_HSE06_MHz": 5.72, "axial_b_MHz": {"HSE06": -6.66, "DD-PBE0": -6.63, "r²SCAN": -7.48, "PBEsol": -7.65}, "principal_values_in_HSE06_MHz": [-22.7, -2.96, -2.48], "axis_of_b_in_HSE06": "0.48 -0.23 0.84", "quadrupole_coupling_eQVzz/h_MHz": {"HSE06": -1.19, "DD-PBE0": -1.17, "r²SCAN": -1.29, "PBEsol": -1.43}, "η_in_HSE06": 0.31}, {"nucleus": "¹⁷O", "count": 2, "place_Å": "1.58 -0.91 -2.16", "from_the_nearest_atom_with_the_most_spin_Å": 2.83, "neighbours": "2 Ga at 1.88 to 1.94 Å and 1 Zn at 2.05 Å", "spin_on_each_atom": {"HSE06": 0.056, "DD-PBE0": 0.056, "r²SCAN": 0.065, "PBEsol": 0.073}, "spin_in_its_sphere_in_HSE06": {"s": 0.002, "p": 0.051}, "isotropic_a_MHz": {"HSE06": -6.38, "DD-PBE0": -6.35, "r²SCAN": -7.21, "PBEsol": -4.56}, "core's_part_of_a_in_HSE06_MHz": 4.27, "axial_b_MHz": {"HSE06": -4.88, "DD-PBE0": -4.87, "r²SCAN": -5.47, "PBEsol": -5.71}, "principal_values_in_HSE06_MHz": [-16.1, -1.91, -1.09], "axis_of_b_in_HSE06": "-0.44 0.21 0.87", "quadrupole_coupling_eQVzz/h_MHz": {"HSE06": 3.58, "DD-PBE0": 3.58, "r²SCAN": 3.4, "PBEsol": 3.28}, "η_in_HSE06": 0.9}, {"nucleus": "¹¹⁵In", "count": 2, "place_Å": "3.38 0.06 3.11", "from_the_nearest_atom_with_the_most_spin_Å": 4.59, "neighbours": "6 O at 2.14 to 2.21 Å", "spin_on_each_atom": {"HSE06": 0.0, "DD-PBE0": 0.0, "r²SCAN": 0.0, "PBEsol": 0.001}, "spin_in_its_sphere_in_HSE06": {"s": -0.001, "d": 0.001}, "isotropic_a_MHz": {"HSE06": -12.2, "DD-PBE0": -11.7, "r²SCAN": -13.9, "PBEsol": -10.8}, "axial_b_MHz": {"HSE06": 0.6, "DD-PBE0": 0.61, "r²SCAN": 0.63, "PBEsol": 0.76}, "principal_values_in_HSE06_MHz": [-12.9, -12.8, -11.0], "axis_of_b_in_HSE06": "0.73 0.41 0.54", "quadrupole_coupling_eQVzz/h_MHz": {"HSE06": 144, "DD-PBE0": 144, "r²SCAN": 137, "PBEsol": 139}, "η_in_HSE06": 0.69}], "zero_field_splitting": {"about": "It's for H = D(Sz² − S(S+1)/3) + E(Sx² − Sy²), and has only the electrons' magnetic dipole interaction, in one spin-polarised determinant. That leaves out spin–orbit coupling, which matters beside heavier atoms, or where two spins share one atom or a diatomic. It isn't corrected for spin contamination, which can change it by tens of per cent. A D or an E under about 150 MHz can be wholly the supercell's, and where E is near D/3, D's sign means little. Unless symmetry makes it zero, a small E beside a large D is rough, and is given only as a bound. It missed its check against 8 measured centres in diamond, SiC and h-BN: HSE06's median error in D's size was 42%, with 6 too large, and PBEsol's was 23%.", "D_MHz": {"HSE06": 36356, "DD-PBE0": 36472, "r²SCAN": 30931, "PBEsol": 23450}, "size_of_E_MHz": {"r²SCAN": 1557, "PBEsol": 1139}, "axis_in_HSE06": "0.87 0.50 -0.04"}, "agreement_between_methods": {"about": "Each is against HSE06. The overlap is 1 − Σ|s − s′|/Σ(|s| + |s′|) over all atoms, and is 1 where their spins are the same. The counts and the mean are over the shells above that have a principal value of 5 MHz or more in HSE06, and the mean is of the changes' sizes, in the principal value whose axis lies nearest to that of HSE06's largest. DD-PBE0 has nearly HSE06's share of exact exchange in this host, so their agreement is little test.", "DD-PBE0": {"overlap_of_the_atoms'_spins": 1.0, "shells_with_the_same_sign_of_a": "8 of 8", "same_strongest_shell": true, "mean_change_in_the_largest_principal_value_percent": 1}, "r²SCAN": {"overlap_of_the_atoms'_spins": 0.94, "shells_with_the_same_sign_of_a": "8 of 8", "same_strongest_shell": true, "mean_change_in_the_largest_principal_value_percent": 18}, "PBEsol": {"overlap_of_the_atoms'_spins": 0.87, "shells_with_the_same_sign_of_a": "8 of 8", "same_strongest_shell": true, "mean_change_in_the_largest_principal_value_percent": 6}}, "host_crystal": {"space_group": "P2/m", "primitive_cell_Å": ["6.6346 0.0248 0.0275", "-1.6479 2.8543 0.0000", "1.6985 0.9806 8.6074"], "supercell_matrix": [[-2, -3, 1], [0, 3, -1], [-1, -3, -1]], "nearest_image_Å": 13.2}, "run_times": ["a rough start in PBEsol or PBEsol+U, an HSE06 relaxation, and the couplings in HSE06 and then in the three other methods, in VASP (168 atoms): 4,788 s on 32 vCPUs (Intel Xeon)."]}